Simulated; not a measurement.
{"formula": "KZnPO4", "space_group": "Pna2_1", "property": "spin–orbit splittings at the band edges", "method": {"name": "r²SCAN with spin–orbit coupling", "program": "dft", "known_error": "In our tests on 11 semiconductors with no atom heavier than tellurium, r²SCAN's split-off energies were typically 5% under the measured ones (in Carrier and Wei, arXiv:cond-mat/0403409), while its gaps are usually too narrow, and its spin splittings have had only one test against measurement (Sakano et al., arXiv:1205.3005)."}, "notes": ["The bands, and so the gap, were made self-consistent with spin–orbit coupling, with no atom moved.", "Coordinates of k are in the reciprocal axes of the conventional cell.", "The remaining notes are on the crystal's structure and ground state.", "A real form can lie above another if it is made at high pressure or temperature. DFT can also misrank two forms, as r²SCAN puts rutile above anatase, and hcp Co above bcc.", "The gap in r²SCAN is typically 20 to 30% too narrow, by our tests."], "values": {"r²SCAN_gap_without_the_coupling_eV": 4.77, "r²SCAN_gap_with_the_coupling_eV": 4.77, "valence_top_at": "near k = (0, 0, 0.29)", "conduction_bottom_at": "Γ", "valence_spin_splitting_meV": 0, "conduction_spin_splitting_meV": 0, "conduction_spin_splitting_coefficient_α_eV_Å": "under 0.05"}, "structure": {"cell": {"a": 8.513, "b": 8.991, "c": 5.305}, "sites": [["K", "4a", 0.0029, 0.236, 0], ["Zn", "4a", 0.1965, 0.5845, 0.0092], ["P", "4a", 0.2087, 0.4238, 0.506], ["O", "4a", 0.0303, 0.4214, 0.48], ["O", "4a", 0.2178, 0.9366, 0.7398], ["O", "4a", 0.235, 0.7815, 0.1404], ["O", "4a", 0.2375, 0.0592, 0.1637]], "relaxed_in": "r²SCAN", "starting_structure": "a calculated one from the Materials Project"}, "ground_state": {"method": "r²SCAN", "program": "dft", "energy_above_hull_meV_per_atom": 10, "magnetic_order": "none"}, "notes_on_the_results": {"notes": ["Without the coupling, neither edge is a threefold level that lies clear of the other bands, so no split-off energy is given.", "Spins at the valence edge: the band's two branches lie within 1 meV of each other. The edge is a valley away from the k-points at which time reversal makes them meet, so it has no linear coefficient.", "Spins at the conduction edge: the band's two branches lie within 1 meV of each other. Near Γ they have no splitting that is linear in k, or one with a coefficient under 0.05 eV Å.", "The remaining notes are on the crystal's structure and ground state.", "The crystal lies 10 meV per atom above another structure of this formula, one from the Materials Project in space group P6_3."]}, "run_times": {"this_property": ["r²SCAN+SOC single point with band energies (28 atoms, 24 k-points, with a search for the band edges over many further k-points): 1.9 min on 16 vCPUs (AMD EPYC)."]}}